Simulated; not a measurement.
{"formula": "LaSc2Co", "space_group": "C2/m", "property": "a calculation that gave no result", "of": {"calculation": "the spins' linear response", "settings": {"transition": "Néel", "functional": "r2SCAN"}}, "method": {"name": "the spins' linear response, for the crystal as relaxed in r²SCAN", "program": "dft"}, "notes": ["The remaining notes are on the crystal's structure and ground state.", "r²SCAN puts the magnetic metals Cr, Fe and Co too low in energy beside many of their compounds, so one that has been made can seem unstable, most of all where that element is among its competing phases.", "r²SCAN can give a metal moments that are too large, or that the real one lacks, and can choose the wrong order."], "caution": "The crystal's structure or ground state is in some doubt; see the notes after the results.", "structure": {"cell": {"a": 12.366, "b": 3.428, "c": 9.092, "beta": 92.16}, "sites": [["La", "4i", 0.0689, 0, 0.2663], ["Sc", "4i", 0.3387, 0, 0.4068], ["Sc", "4i", 0.352, 0, 0.0553], ["Co", "4i", 0.2499, 0, 0.7777]], "relaxed_in": "r²SCAN", "starting_structure": "a calculated one from the Alexandria database"}, "ground_state": {"method": "r²SCAN", "program": "dft", "energy_above_hull_meV_per_atom": 106, "magnetic_order": "antiferromagnetic", "kind_of_order_is_decided_in_this_method": false}, "notes_on_the_results": {"notes": ["The calculation in r²SCAN gave no ordering temperature. The response couldn't be completed, as happens where a moment dies on the finer mesh or the state is unstable, so there are no values.", "The remaining notes are on the crystal's structure and ground state.", "The crystal's relaxation began in space group Cmcm with 8 atoms in the primitive cell, and didn't keep that symmetry.", "The magnetic order is undecided, since the lowest states are too close to rank with confidence."]}, "run_times": {"this_calculation": ["r²SCAN single point (16 atoms, 48 k-points, spin-polarised, light settings): 25 s on 16 vCPUs (Intel Xeon).", "r²SCAN single point with exchange couplings, stopped by an error (16 atoms, 300 k-points, spin-polarised): 7.6 min on 32 vCPUs (Intel Xeon).", "Together these used 4.2 vCPU-hours."]}}